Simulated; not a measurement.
{"material": "amorphous Ti₀.₇Zr₀.₃O₂ on GaN", "family": "amorphous insulators on GaN and silicon carbide", "design": {"channel": "GaN", "host": "Ti", "guest": "Zr", "share": 0.3, "nitrogen": 0}, "what": "one periodic stack of amorphous Ti₀.₇Zr₀.₃O₂ and GaN(0001), with two interfaces", "formula": "Ga120Ti25Zr11H18N120O81", "method": "Quenched from the melt with the learned potential PET-MAD, and partly relaxed in r²SCAN with the channel's inner planes held. The barriers use this stack's line-up, HSE06 edges for the channel, and dielectric-dependent PBE0 edges for the vibrating glass. The channel is two mirrored halves, whose backs are capped with hydrogen and face each other across a gap.", "check_against_measurements": {"summary": "Barriers for holes were compared with 18 photoemission values from three groups, mostly of simple oxides on GaN. A change of insulator within one group's values was 0.63 eV off, against 1.03 eV for predicting no change, but among the metal oxides alone it was hardly better than predicting no change. Barriers for electrons failed the same check (1.6 eV off, no better than no change), and oxynitrides, the interface's own dipole and the other properties are unchecked.", "properties": {"barrier for holes": {"bar": "missed, with an error in a change of 0.63 eV, where 0.5 was allowed and predicting no change gives 1.03", "least_change_taken_as_resolved": "0.65 eV"}}, "failed": {"barrier for electrons": "an error in a change of 1.63 eV, against a bar of 0.50 and 1.60 for predicting no change"}}, "known_limit": "Against 12 measured cases on GaN and SiC, ten of this method's conduction edges were within about 0.8 eV, as often high as low. MgO's was about 3 eV too low, and that of an oxide of Al and Ti 1.5 eV too high. So a change in the barrier for electrons between insulators was no better than predicting none.", "caveats": ["By our own rule, a cell is partly crystallised if its cations' strongest Bragg peak is over half a perfect crystal's. Glassy ones have 0.15 to 0.4 of it, and some lie between.", "The hybrid's gaps of these glasses can miss those of real films by about 2 eV either way. Silica's is 9.9 eV against a measured 8.9 (Afanas'ev and Stesmans, 2000), and MgO's barriers on GaN are 2.3 eV for holes and 0.1 for electrons, against a measured 1.2 and 2.8 (Supardan and colleagues, 2019)."], "against_photoemission": "This very pair wasn't compared. In the check's TiO₂ on GaN, the insulator's conduction edge over the channel's valence edge is 0.53 eV above one group's measured value, and the barrier for holes is 0.34 eV above one group's measured value. This design may miss by another amount.", "quench_ps": 13.8, "partly_crystallised": false, "strongest_bragg_peak_of_the_cations": 0.28, "barriers_ev": {"electrons": 0.401, "holes": 1.055}, "r2scan_gap_at_one_k_point_ev": 2.329, "largest_force_left_ev_angstrom": 0.12, "structure_from_learned_potential": {"lattice_angstrom": [[9.567, 5.524, 0.0], [-9.567, 5.524, 0.0], [0.0, 0.0, 44.647]], "sites_fractional": [["Ga", 0.9971, 0.4998, 0.6286], ["Ga", 0.1599, 0.8303, 0.6311], ["Ga", 0.9998, 0.9995, 0.6266], ["Ga", 0.1624, 0.3305, 0.6268], ["Ga", 0.3337, 0.6741, 0.6287], ["Ga", 0.3293, 0.1652, 0.6273], ["Ga", 0.4975, 0.5026, 0.6285], ["Ga", 0.6649, 0.8372, 0.6288], ["Ga", 0.5002, 0.0058, 0.6294], ["Ga", 0.665, 0.3319, 0.6288], ["Ga", 0.8279, 0.6657, 0.6263], ["Ga", 0.8326, 0.1659, 0.6276], ["N", 0.1628, 0.6666, 0.6147], ["N", 0.3273, 0.9954, 0.6151], ["N", 0.1643, 0.1653, 0.6119], ["N", 0.33, 0.503, 0.6151], ["N", 0.5016, 0.8396, 0.6142], ["N", 0.4986, 0.3347, 0.615], ["N", 0.6637, 0.6699, 0.6135], ["N", 0.8329, 0.999, 0.6136], ["N", 0.668, 0.1694, 0.6135], ["N", 0.8301, 0.4998, 0.6138], ["N", 0.9974, 0.8303, 0.614], ["N", 0.9967, 0.3347, 0.614], ["Ga", 0.166, 0.667, 0.5709], ["Ga", 0.3322, 0.9985, 0.571], ["Ga", 0.1664, 0.1663, 0.5693], ["Ga", 0.333, 0.5007, 0.5707], ["Ga", 0.5007, 0.8347, 0.5706], ["Ga", 0.5002, 0.3337, 0.5707], ["Ga", 0.6663, 0.6676, 0.5701], ["Ga", 0.8331, 0.9996, 0.5701], ["Ga", 0.6668, 0.167, 0.5703], ["Ga", 0.8329, 0.4995, 0.5703], ["Ga", 0.0006, 0.833, 0.5703], ["Ga", 0.9992, 0.3335, 0.5703], ["N", 0.0, 0.5, 0.5559], ["N", 0.1667, 0.8333, 0.5559], ["N", 0.0, 0.0, 0.5559], ["N", 0.1667, 0.3333, 0.5559], ["N", 0.3333, 0.6667, 0.5559], ["N", 0.3333, 0.1667, 0.5559], ["N", 0.5, 0.5, 0.5559], ["N", 0.6667, 0.8333, 0.5559], ["N", 0.5, 0.0, 0.5559], ["N", 0.6667, 0.3333, 0.5559], ["N", 0.8333, 0.6667, 0.5559], ["N", 0.8333, 0.1667, 0.5559], ["Ga", 0.0, 0.5, 0.5121], ["Ga", 0.1667, 0.8333, 0.5121], ["Ga", 0.0, 0.0, 0.5121], ["Ga", 0.1667, 0.3333, 0.5121], ["Ga", 0.3333, 0.6667, 0.5121], ["Ga", 0.3333, 0.1667, 0.5121], ["Ga", 0.5, 0.5, 0.5121], ["Ga", 0.6667, 0.8333, 0.5121], ["Ga", 0.5, 0.0, 0.5121], ["Ga", 0.6667, 0.3333, 0.5121], ["Ga", 0.8333, 0.6667, 0.5121], ["Ga", 0.8333, 0.1667, 0.5121], ["N", 0.1667, 0.6667, 0.4977], ["N", 0.3333, 1.0, 0.4977], ["N", 0.1667, 0.1667, 0.4977], ["N", 0.3333, 0.5, 0.4977], ["N", 0.5, 0.8333, 0.4977], ["N", 0.5, 0.3333, 0.4977], ["N", 0.6667, 0.6667, 0.4977], ["N", 0.8333, 1.0, 0.4977], ["N", 0.6667, 0.1667, 0.4977], ["N", 0.8333, 0.5, 0.4977], ["N", 0.0, 0.8333, 0.4977], ["N", 1.0, 0.3333, 0.4977], ["Ga", 0.1667, 0.6667, 0.4539], ["Ga", 0.3333, 1.0, 0.4539], ["Ga", 0.1667, 0.1667, 0.4539], ["Ga", 0.3333, 0.5, 0.4539], ["Ga", 0.5, 0.8333, 0.4539], ["Ga", 0.5, 0.3333, 0.4539], ["Ga", 0.6667, 0.6667, 0.4539], ["Ga", 0.8333, 1.0, 0.4539], ["Ga", 0.6667, 0.1667, 0.4539], ["Ga", 0.8333, 0.5, 0.4539], ["Ga", 0.0, 0.8333, 0.4539], ["Ga", 1.0, 0.3333, 0.4539], ["N", 0.0, 0.5, 0.4396], ["N", 0.1667, 0.8333, 0.4396], ["N", 0.0, 0.0, 0.4396], ["N", 0.1667, 0.3333, 0.4396], ["N", 0.3333, 0.6667, 0.4396], ["N", 0.3333, 0.1667, 0.4396], ["N", 0.5, 0.5, 0.4396], ["N", 0.6667, 0.8333, 0.4396], ["N", 0.5, 0.0, 0.4396], ["N", 0.6667, 0.3333, 0.4396], ["N", 0.8333, 0.6667, 0.4396], ["N", 0.8333, 0.1667, 0.4396], ["Ga", 0.0, 0.5, 0.3957], ["Ga", 0.1667, 0.8333, 0.3957], ["Ga", 0.0, 0.0, 0.3957], ["Ga", 0.1667, 0.3333, 0.3957], ["Ga", 0.3333, 0.6667, 0.3957], ["Ga", 0.3333, 0.1667, 0.3957], ["Ga", 0.5, 0.5, 0.3957], ["Ga", 0.6667, 0.8333, 0.3957], ["Ga", 0.5, 0.0, 0.3957], ["Ga", 0.6667, 0.3333, 0.3957], ["Ga", 0.8333, 0.6667, 0.3957], ["Ga", 0.8333, 0.1667, 0.3957], ["N", 0.1667, 0.6667, 0.3814], ["N", 0.3333, 1.0, 0.3814], ["N", 0.1667, 0.1667, 0.3814], ["N", 0.3333, 0.5, 0.3814], ["N", 0.5, 0.8333, 0.3814], ["N", 0.5, 0.3333, 0.3814], ["N", 0.6667, 0.6667, 0.3814], ["N", 0.8333, 1.0, 0.3814], ["N", 0.6667, 0.1667, 0.3814], ["N", 0.8333, 0.5, 0.3814], ["N", 0.0, 0.8333, 0.3814], ["N", 1.0, 0.3333, 0.3814], ["H", 0.3333, 1.0, 0.3586], ["H", 0.1667, 0.1667, 0.3586], ["H", 0.3333, 0.5, 0.3586], ["H", 0.5, 0.8333, 0.3586], ["H", 0.6667, 0.6667, 0.3586], ["H", 0.6667, 0.1667, 0.3586], ["H", 0.8333, 0.5, 0.3586], ["H", 0.0, 0.8333, 0.3586], ["H", 1.0, 0.3333, 0.3586], ["Ga", 0.0043, 0.5053, 0.0007], ["Ga", 0.1715, 0.8366, 0.0001], ["Ga", 0.0018, 0.9981, 0.998], ["Ga", 0.169, 0.3351, 0.9998], ["Ga", 0.3315, 0.6646, 0.0006], ["Ga", 0.3424, 0.1738, 0.9974], ["Ga", 0.5016, 0.5019, 0.001], ["Ga", 0.6691, 0.8361, 0.007], ["Ga", 0.5054, 0.0113, 0.999], ["Ga", 0.6735, 0.3419, 0.0008], ["Ga", 0.84, 0.6684, 0.9985], ["Ga", 0.8368, 0.1714, 0.9993], ["N", 0.1691, 0.6705, 0.0158], ["N", 0.3365, 0.0054, 0.0137], ["N", 0.1691, 0.1652, 0.0128], ["N", 0.3336, 0.5008, 0.0154], ["N", 0.5014, 0.8381, 0.0129], ["N", 0.5046, 0.3374, 0.0151], ["N", 0.6727, 0.6699, 0.0139], ["N", 0.8373, 0.0026, 0.0145], ["N", 0.6737, 0.1735, 0.0148], ["N", 0.839, 0.5063, 0.0153], ["N", 0.0028, 0.8352, 0.0137], ["N", 0.0038, 0.3375, 0.0141], ["Ga", 0.1663, 0.6671, 0.0585], ["Ga", 0.3335, 0.0013, 0.0575], ["Ga", 0.1676, 0.1662, 0.057], ["Ga", 0.3327, 0.4996, 0.0584], ["Ga", 0.4982, 0.8341, 0.0583], ["Ga", 0.5001, 0.3328, 0.0581], ["Ga", 0.6678, 0.6652, 0.0585], ["Ga", 0.8361, 0.0024, 0.0586], ["Ga", 0.668, 0.1679, 0.058], ["Ga", 0.8342, 0.5008, 0.0583], ["Ga", 0.0004, 0.8336, 0.0575], ["Ga", 0.0009, 0.3343, 0.0578], ["N", 0.0, 0.5, 0.0725], ["N", 0.1667, 0.8333, 0.0725], ["N", 0.0, 0.0, 0.0725], ["N", 0.1667, 0.3333, 0.0725], ["N", 0.3333, 0.6667, 0.0725], ["N", 0.3333, 0.1667, 0.0725], ["N", 0.5, 0.5, 0.0725], ["N", 0.6667, 0.8333, 0.0725], ["N", 0.5, 0.0, 0.0725], ["N", 0.6667, 0.3333, 0.0725], ["N", 0.8333, 0.6667, 0.0725], ["N", 0.8333, 0.1667, 0.0725], ["Ga", 0.0, 0.5, 0.1163], ["Ga", 0.1667, 0.8333, 0.1163], ["Ga", 0.0, 0.0, 0.1163], ["Ga", 0.1667, 0.3333, 0.1163], ["Ga", 0.3333, 0.6667, 0.1163], ["Ga", 0.3333, 0.1667, 0.1163], ["Ga", 0.5, 0.5, 0.1163], ["Ga", 0.6667, 0.8333, 0.1163], ["Ga", 0.5, 0.0, 0.1163], ["Ga", 0.6667, 0.3333, 0.1163], ["Ga", 0.8333, 0.6667, 0.1163], ["Ga", 0.8333, 0.1667, 0.1163], ["N", 0.1667, 0.6667, 0.1307], ["N", 0.3333, 1.0, 0.1307], ["N", 0.1667, 0.1667, 0.1307], ["N", 0.3333, 0.5, 0.1307], ["N", 0.5, 0.8333, 0.1307], ["N", 0.5, 0.3333, 0.1307], ["N", 0.6667, 0.6667, 0.1307], ["N", 0.8333, 1.0, 0.1307], ["N", 0.6667, 0.1667, 0.1307], ["N", 0.8333, 0.5, 0.1307], ["N", 0.0, 0.8333, 0.1307], ["N", 1.0, 0.3333, 0.1307], ["Ga", 0.1667, 0.6667, 0.1745], ["Ga", 0.3333, 1.0, 0.1745], ["Ga", 0.1667, 0.1667, 0.1745], ["Ga", 0.3333, 0.5, 0.1745], ["Ga", 0.5, 0.8333, 0.1745], ["Ga", 0.5, 0.3333, 0.1745], ["Ga", 0.6667, 0.6667, 0.1745], ["Ga", 0.8333, 1.0, 0.1745], ["Ga", 0.6667, 0.1667, 0.1745], ["Ga", 0.8333, 0.5, 0.1745], ["Ga", 0.0, 0.8333, 0.1745], ["Ga", 1.0, 0.3333, 0.1745], ["N", 0.0, 0.5, 0.1888], ["N", 0.1667, 0.8333, 0.1888], ["N", 0.0, 0.0, 0.1888], ["N", 0.1667, 0.3333, 0.1888], ["N", 0.3333, 0.6667, 0.1888], ["N", 0.3333, 0.1667, 0.1888], ["N", 0.5, 0.5, 0.1888], ["N", 0.6667, 0.8333, 0.1888], ["N", 0.5, 0.0, 0.1888], ["N", 0.6667, 0.3333, 0.1888], ["N", 0.8333, 0.6667, 0.1888], ["N", 0.8333, 0.1667, 0.1888], ["Ga", 0.0, 0.5, 0.2327], ["Ga", 0.1667, 0.8333, 0.2327], ["Ga", 0.0, 0.0, 0.2327], ["Ga", 0.1667, 0.3333, 0.2327], ["Ga", 0.3333, 0.6667, 0.2327], ["Ga", 0.3333, 0.1667, 0.2327], ["Ga", 0.5, 0.5, 0.2327], ["Ga", 0.6667, 0.8333, 0.2327], ["Ga", 0.5, 0.0, 0.2327], ["Ga", 0.6667, 0.3333, 0.2327], ["Ga", 0.8333, 0.6667, 0.2327], ["Ga", 0.8333, 0.1667, 0.2327], ["N", 0.1667, 0.6667, 0.247], ["N", 0.3333, 1.0, 0.247], ["N", 0.1667, 0.1667, 0.247], ["N", 0.3333, 0.5, 0.247], ["N", 0.5, 0.8333, 0.247], ["N", 0.5, 0.3333, 0.247], ["N", 0.6667, 0.6667, 0.247], ["N", 0.8333, 1.0, 0.247], ["N", 0.6667, 0.1667, 0.247], ["N", 0.8333, 0.5, 0.247], ["N", 0.0, 0.8333, 0.247], ["N", 1.0, 0.3333, 0.247], ["H", 0.3333, 1.0, 0.2699], ["H", 0.1667, 0.1667, 0.2699], ["H", 0.3333, 0.5, 0.2699], ["H", 0.5, 0.8333, 0.2699], ["H", 0.6667, 0.6667, 0.2699], ["H", 0.6667, 0.1667, 0.2699], ["H", 0.8333, 0.5, 0.2699], ["H", 0.0, 0.8333, 0.2699], ["H", 1.0, 0.3333, 0.2699], ["O", 0.0766, 0.9847, 0.7911], ["Zr", 0.5757, 0.1814, 0.7035], ["O", 0.2937, 0.6498, 0.961], ["O", 0.614, 0.0838, 0.9037], ["O", 0.8418, 0.4768, 0.782], ["O", 0.7473, 0.2853, 0.8553], ["O", 0.6183, 0.6761, 0.8016], ["O", 0.9057, 0.6574, 0.7202], ["O", 0.6287, 0.2465, 0.8094], ["O", 0.1684, 0.7602, 0.8164], ["O", 0.7709, 0.0665, 0.857], ["O", 0.045, 0.6191, 0.9077], ["O", 0.3729, 0.955, 0.7164], ["Ti", 0.2087, 0.0599, 0.885], ["O", 0.1772, 0.1137, 0.8494], ["Zr", 0.999, 0.1605, 0.9325], ["O", 0.3885, 0.0903, 0.8999], ["O", 0.1268, 0.2785, 0.6658], ["Ti", 0.428, 0.3843, 0.7373], ["O", 0.6181, 0.5663, 0.7251], ["O", 0.1675, 0.3091, 0.9586], ["Zr", 0.3542, 0.3741, 0.934], ["O", 0.5135, 0.1335, 0.7551], ["O", 0.5257, 0.0685, 0.9606], ["Ti", 0.1621, 0.1655, 0.6873], ["Ti", 0.0733, 0.2594, 0.7392], ["Ti", 0.8413, 0.5056, 0.6897], ["O", 0.7539, 0.7915, 0.8521], ["O", 0.1271, 0.8078, 0.674], ["O", 0.8275, 0.6182, 0.8996], ["O", 0.2276, 0.6573, 0.7248], ["Ti", 0.771, 0.6949, 0.8196], ["Ti", 0.3448, 0.9149, 0.8179], ["O", 0.4607, 0.2742, 0.7143], ["Ti", 0.5666, 0.9769, 0.7568], ["O", 0.059, 0.8783, 0.8945], ["O", 0.2686, 0.908, 0.8608], ["Zr", 0.2817, 0.011, 0.7499], ["O", 0.826, 0.8459, 0.7109], ["Ti", 0.9886, 0.8528, 0.6993], ["O", 0.2447, 0.3181, 0.7193], ["Zr", 0.4323, 0.5221, 0.8124], ["O", 0.7525, 0.3984, 0.725], ["Ti", 0.1659, 0.5323, 0.8246], ["O", 0.862, 0.1619, 0.9597], ["O", 0.1369, 0.8167, 0.7594], ["O", 0.5112, 0.0008, 0.8409], ["Ti", 0.4372, 0.9552, 0.8855], ["O", 0.9737, 0.9718, 0.9566], ["Zr", 0.8879, 0.8148, 0.9228], ["O", 0.2045, 0.3925, 0.8253], ["Ti", 0.3771, 0.6488, 0.8824], ["O", 0.8102, 0.6547, 0.6693], ["O", 0.4726, 0.5735, 0.8587], ["Ti", 0.6648, 0.675, 0.6899], ["O", 0.8511, 0.6684, 0.9564], ["O", 0.5245, 0.8052, 0.7445], ["O", 0.5194, 0.3893, 0.9064], ["O", 0.6791, 0.7326, 0.9077], ["Ti", 0.4948, 0.2498, 0.7883], ["O", 0.4063, 0.3239, 0.8152], ["O", 0.533, 0.835, 0.8785], ["O", 0.3908, 0.8779, 0.7786], ["Zr", 0.0777, 0.7211, 0.8656], ["Ti", 0.7222, 0.8951, 0.8779], ["O", 0.3181, 0.2144, 0.7641], ["Ti", 0.7876, 0.0106, 0.6973], ["O", 0.8764, 0.289, 0.8083], ["O", 0.9742, 0.3491, 0.7367], ["O", 0.521, 0.5501, 0.6686], ["O", 0.5797, 0.4184, 0.7682], ["Ti", 0.763, 0.5474, 0.7491], ["O", 0.3318, 0.5223, 0.9098], ["Zr", 0.552, 0.2132, 0.9328], ["O", 0.6852, 0.3516, 0.6706], ["Ti", 0.8051, 0.4192, 0.8261], ["O", 0.482, 0.513, 0.9615], ["O", 0.6786, 0.0664, 0.7208], ["O", 0.7646, 0.35, 0.9116], ["O", 0.3439, 0.739, 0.6672], ["Zr", 0.6332, 0.5594, 0.8831], ["Ti", 0.1896, 0.6963, 0.9388], ["O", 0.9823, 0.5252, 0.8399], ["O", 0.0695, 0.2264, 0.778], ["O", 0.2997, 0.1662, 0.6674], ["Ti", 0.945, 0.3913, 0.7739], ["O", 0.8164, 0.1254, 0.668], ["Ti", 0.8649, 0.5176, 0.9334], ["O", 0.3741, 0.5057, 0.7656], ["O", 0.3487, 0.6554, 0.8106], ["O", 0.2212, 0.626, 0.8622], ["O", 0.9605, 0.2645, 0.9001], ["O", 0.9681, 0.1145, 0.7152], ["Zr", 0.1925, 0.1841, 0.8072], ["O", 0.0031, 0.5286, 0.9592], ["O", 0.6783, 0.0258, 0.7899], ["O", 0.5178, 0.0705, 0.6676], ["Ti", 0.2646, 0.7839, 0.6958], ["O", 0.6699, 0.8393, 0.6713], ["O", 0.1344, 0.9996, 0.7184], ["Zr", 0.334, 0.668, 0.7618], ["O", 0.0098, 0.9831, 0.6682], ["O", 0.119, 0.5294, 0.7828], ["Ti", 0.6989, 0.1193, 0.8248], ["O", 0.1881, 0.1776, 0.91], ["O", 0.3294, 0.7951, 0.9075], ["Ti", 0.7898, 0.2221, 0.8896], ["O", 0.6982, 0.3818, 0.9604], ["O", 0.8518, 0.7067, 0.78], ["O", 0.8704, 0.9832, 0.9049], ["O", 0.3874, 0.2207, 0.9571], ["O", 0.1748, 0.8266, 0.959], ["O", 0.3329, 0.0585, 0.8019], ["Ti", 0.0411, 0.8086, 0.793], ["O", 0.9777, 0.503, 0.6702], ["O", 0.7069, 0.5203, 0.8385], ["O", 0.9606, 0.7636, 0.8342]]}, "structure_after_r2scan": {"lattice_angstrom": [[9.567, 5.524, 0.0], [-9.567, 5.524, 0.0], [0.0, 0.0, 44.647]], "sites_fractional": [["Ga", 0.9967, 0.4983, 0.6287], ["Ga", 0.1592, 0.8282, 0.6311], ["Ga", 0.9988, 0.9971, 0.6268], ["Ga", 0.1614, 0.3283, 0.627], ["Ga", 0.3329, 0.6722, 0.6285], ["Ga", 0.3283, 0.1631, 0.6277], ["Ga", 0.4966, 0.5009, 0.6286], ["Ga", 0.6642, 0.8349, 0.6286], ["Ga", 0.4989, 0.0037, 0.6295], ["Ga", 0.6645, 0.33, 0.6289], ["Ga", 0.827, 0.6634, 0.6264], ["Ga", 0.8314, 0.1632, 0.6281], ["N", 0.1622, 0.6652, 0.6146], ["N", 0.3266, 0.9939, 0.6151], ["N", 0.1634, 0.1634, 0.6121], ["N", 0.3291, 0.501, 0.6152], ["N", 0.5009, 0.838, 0.6143], ["N", 0.4979, 0.3329, 0.6152], ["N", 0.6631, 0.6678, 0.6135], ["N", 0.8324, 0.9973, 0.6136], ["N", 0.6672, 0.1674, 0.6137], ["N", 0.8297, 0.498, 0.6139], ["N", 0.9966, 0.8284, 0.6141], ["N", 0.9957, 0.3325, 0.6142], ["Ga", 0.1659, 0.6669, 0.5708], ["Ga", 0.3321, 0.9984, 0.571], ["Ga", 0.1664, 0.1661, 0.5695], ["Ga", 0.3328, 0.5005, 0.5707], ["Ga", 0.5007, 0.8347, 0.5706], ["Ga", 0.5, 0.3334, 0.5708], ["Ga", 0.6663, 0.6674, 0.5701], ["Ga", 0.8331, 0.9995, 0.5702], ["Ga", 0.6668, 0.1668, 0.5704], ["Ga", 0.8329, 0.4994, 0.5703], ["Ga", 0.0005, 0.8328, 0.5703], ["Ga", 0.9991, 0.3333, 0.5704], ["N", 0.0, 0.5, 0.5559], ["N", 0.1667, 0.8333, 0.5559], ["N", 0.0, 0.0, 0.5559], ["N", 0.1667, 0.3333, 0.5559], ["N", 0.3333, 0.6667, 0.5559], ["N", 0.3333, 0.1667, 0.5559], ["N", 0.5, 0.5, 0.5559], ["N", 0.6667, 0.8333, 0.5559], ["N", 0.5, 0.0, 0.5559], ["N", 0.6667, 0.3333, 0.5559], ["N", 0.8333, 0.6667, 0.5559], ["N", 0.8333, 0.1667, 0.5559], ["Ga", 0.0, 0.5, 0.5121], ["Ga", 0.1667, 0.8333, 0.5121], ["Ga", 0.0, 0.0, 0.5121], ["Ga", 0.1667, 0.3333, 0.5121], ["Ga", 0.3333, 0.6667, 0.5121], ["Ga", 0.3333, 0.1667, 0.5121], ["Ga", 0.5, 0.5, 0.5121], ["Ga", 0.6667, 0.8333, 0.5121], ["Ga", 0.5, 0.0, 0.5121], ["Ga", 0.6667, 0.3333, 0.5121], ["Ga", 0.8333, 0.6667, 0.5121], ["Ga", 0.8333, 0.1667, 0.5121], ["N", 0.1667, 0.6667, 0.4977], ["N", 0.3333, 1.0, 0.4977], ["N", 0.1667, 0.1667, 0.4977], ["N", 0.3333, 0.5, 0.4977], ["N", 0.5, 0.8333, 0.4977], ["N", 0.5, 0.3333, 0.4977], ["N", 0.6667, 0.6667, 0.4977], ["N", 0.8333, 1.0, 0.4977], ["N", 0.6667, 0.1667, 0.4977], ["N", 0.8333, 0.5, 0.4977], ["N", 0.0, 0.8333, 0.4977], ["N", 1.0, 0.3333, 0.4977], ["Ga", 0.1667, 0.6667, 0.4539], ["Ga", 0.3333, 1.0, 0.4539], ["Ga", 0.1667, 0.1667, 0.4539], ["Ga", 0.3333, 0.5, 0.4539], ["Ga", 0.5, 0.8333, 0.4539], ["Ga", 0.5, 0.3333, 0.4539], ["Ga", 0.6667, 0.6667, 0.4539], ["Ga", 0.8333, 1.0, 0.4539], ["Ga", 0.6667, 0.1667, 0.4539], ["Ga", 0.8333, 0.5, 0.4539], ["Ga", 0.0, 0.8333, 0.4539], ["Ga", 1.0, 0.3333, 0.4539], ["N", 0.0, 0.5, 0.4396], ["N", 0.1667, 0.8333, 0.4396], ["N", 0.0, 0.0, 0.4396], ["N", 0.1667, 0.3333, 0.4396], ["N", 0.3333, 0.6667, 0.4396], ["N", 0.3333, 0.1667, 0.4396], ["N", 0.5, 0.5, 0.4396], ["N", 0.6667, 0.8333, 0.4396], ["N", 0.5, 0.0, 0.4396], ["N", 0.6667, 0.3333, 0.4396], ["N", 0.8333, 0.6667, 0.4396], ["N", 0.8333, 0.1667, 0.4396], ["Ga", 0.0, 0.5, 0.3957], ["Ga", 0.1667, 0.8333, 0.3957], ["Ga", 0.0, 0.0, 0.3957], ["Ga", 0.1667, 0.3333, 0.3957], ["Ga", 0.3333, 0.6667, 0.3957], ["Ga", 0.3333, 0.1667, 0.3957], ["Ga", 0.5, 0.5, 0.3957], ["Ga", 0.6667, 0.8333, 0.3957], ["Ga", 0.5, 0.0, 0.3957], ["Ga", 0.6667, 0.3333, 0.3957], ["Ga", 0.8333, 0.6667, 0.3957], ["Ga", 0.8333, 0.1667, 0.3957], ["N", 0.1667, 0.6667, 0.3814], ["N", 0.3333, 1.0, 0.3814], ["N", 0.1667, 0.1667, 0.3814], ["N", 0.3333, 0.5, 0.3814], ["N", 0.5, 0.8333, 0.3814], ["N", 0.5, 0.3333, 0.3814], ["N", 0.6667, 0.6667, 0.3814], ["N", 0.8333, 1.0, 0.3814], ["N", 0.6667, 0.1667, 0.3814], ["N", 0.8333, 0.5, 0.3814], ["N", 0.0, 0.8333, 0.3814], ["N", 1.0, 0.3333, 0.3814], ["H", 0.3333, 1.0, 0.3586], ["H", 0.1667, 0.1667, 0.3586], ["H", 0.3333, 0.5, 0.3586], ["H", 0.5, 0.8333, 0.3586], ["H", 0.6667, 0.6667, 0.3586], ["H", 0.6667, 0.1667, 0.3586], ["H", 0.8333, 0.5, 0.3586], ["H", 0.0, 0.8333, 0.3586], ["H", 1.0, 0.3333, 0.3586], ["Ga", 0.0032, 0.5028, 0.0007], ["Ga", 0.1707, 0.8341, 0.9998], ["Ga", 0.0004, 0.9949, 0.9982], ["Ga", 0.1681, 0.3321, 0.9995], ["Ga", 0.3301, 0.6622, 0.0005], ["Ga", 0.3415, 0.1711, 0.9977], ["Ga", 0.5003, 0.4997, 0.0007], ["Ga", 0.6687, 0.8348, 0.0068], ["Ga", 0.5049, 0.0086, 0.9992], ["Ga", 0.6724, 0.3397, 0.0006], ["Ga", 0.8391, 0.6661, 0.9987], ["Ga", 0.8362, 0.169, 0.9991], ["N", 0.1681, 0.6685, 0.0156], ["N", 0.3357, 0.0028, 0.0137], ["N", 0.1684, 0.1628, 0.0128], ["N", 0.3327, 0.4984, 0.0152], ["N", 0.5002, 0.8354, 0.013], ["N", 0.504, 0.3355, 0.015], ["N", 0.6715, 0.668, 0.0137], ["N", 0.837, 0.001, 0.0145], ["N", 0.6731, 0.1717, 0.0146], ["N", 0.8381, 0.504, 0.0153], ["N", 0.0024, 0.8326, 0.0138], ["N", 0.0035, 0.3354, 0.0139], ["Ga", 0.1661, 0.6669, 0.0584], ["Ga", 0.3332, 0.0009, 0.0574], ["Ga", 0.1675, 0.166, 0.057], ["Ga", 0.3324, 0.4992, 0.0582], ["Ga", 0.498, 0.8338, 0.0583], ["Ga", 0.5001, 0.3327, 0.0581], ["Ga", 0.6676, 0.6649, 0.0585], ["Ga", 0.836, 0.0022, 0.0586], ["Ga", 0.668, 0.1678, 0.0579], ["Ga", 0.834, 0.5005, 0.0583], ["Ga", 0.0005, 0.8333, 0.0575], ["Ga", 0.0009, 0.3341, 0.0577], ["N", 0.0, 0.5, 0.0725], ["N", 0.1667, 0.8333, 0.0725], ["N", 0.0, 0.0, 0.0725], ["N", 0.1667, 0.3333, 0.0725], ["N", 0.3333, 0.6667, 0.0725], ["N", 0.3333, 0.1667, 0.0725], ["N", 0.5, 0.5, 0.0725], ["N", 0.6667, 0.8333, 0.0725], ["N", 0.5, 0.0, 0.0725], ["N", 0.6667, 0.3333, 0.0725], ["N", 0.8333, 0.6667, 0.0725], ["N", 0.8333, 0.1667, 0.0725], ["Ga", 0.0, 0.5, 0.1163], ["Ga", 0.1667, 0.8333, 0.1163], ["Ga", 0.0, 0.0, 0.1163], ["Ga", 0.1667, 0.3333, 0.1163], ["Ga", 0.3333, 0.6667, 0.1163], ["Ga", 0.3333, 0.1667, 0.1163], ["Ga", 0.5, 0.5, 0.1163], ["Ga", 0.6667, 0.8333, 0.1163], ["Ga", 0.5, 0.0, 0.1163], ["Ga", 0.6667, 0.3333, 0.1163], ["Ga", 0.8333, 0.6667, 0.1163], ["Ga", 0.8333, 0.1667, 0.1163], ["N", 0.1667, 0.6667, 0.1307], ["N", 0.3333, 1.0, 0.1307], ["N", 0.1667, 0.1667, 0.1307], ["N", 0.3333, 0.5, 0.1307], ["N", 0.5, 0.8333, 0.1307], ["N", 0.5, 0.3333, 0.1307], ["N", 0.6667, 0.6667, 0.1307], ["N", 0.8333, 1.0, 0.1307], ["N", 0.6667, 0.1667, 0.1307], ["N", 0.8333, 0.5, 0.1307], ["N", 0.0, 0.8333, 0.1307], ["N", 1.0, 0.3333, 0.1307], ["Ga", 0.1667, 0.6667, 0.1745], ["Ga", 0.3333, 1.0, 0.1745], ["Ga", 0.1667, 0.1667, 0.1745], ["Ga", 0.3333, 0.5, 0.1745], ["Ga", 0.5, 0.8333, 0.1745], ["Ga", 0.5, 0.3333, 0.1745], ["Ga", 0.6667, 0.6667, 0.1745], ["Ga", 0.8333, 1.0, 0.1745], ["Ga", 0.6667, 0.1667, 0.1745], ["Ga", 0.8333, 0.5, 0.1745], ["Ga", 0.0, 0.8333, 0.1745], ["Ga", 1.0, 0.3333, 0.1745], ["N", 0.0, 0.5, 0.1888], ["N", 0.1667, 0.8333, 0.1888], ["N", 0.0, 0.0, 0.1888], ["N", 0.1667, 0.3333, 0.1888], ["N", 0.3333, 0.6667, 0.1888], ["N", 0.3333, 0.1667, 0.1888], ["N", 0.5, 0.5, 0.1888], ["N", 0.6667, 0.8333, 0.1888], ["N", 0.5, 0.0, 0.1888], ["N", 0.6667, 0.3333, 0.1888], ["N", 0.8333, 0.6667, 0.1888], ["N", 0.8333, 0.1667, 0.1888], ["Ga", 0.0, 0.5, 0.2327], ["Ga", 0.1667, 0.8333, 0.2327], ["Ga", 0.0, 0.0, 0.2327], ["Ga", 0.1667, 0.3333, 0.2327], ["Ga", 0.3333, 0.6667, 0.2327], ["Ga", 0.3333, 0.1667, 0.2327], ["Ga", 0.5, 0.5, 0.2327], ["Ga", 0.6667, 0.8333, 0.2327], ["Ga", 0.5, 0.0, 0.2327], ["Ga", 0.6667, 0.3333, 0.2327], ["Ga", 0.8333, 0.6667, 0.2327], ["Ga", 0.8333, 0.1667, 0.2327], ["N", 0.1667, 0.6667, 0.247], ["N", 0.3333, 1.0, 0.247], ["N", 0.1667, 0.1667, 0.247], ["N", 0.3333, 0.5, 0.247], ["N", 0.5, 0.8333, 0.247], ["N", 0.5, 0.3333, 0.247], ["N", 0.6667, 0.6667, 0.247], ["N", 0.8333, 1.0, 0.247], ["N", 0.6667, 0.1667, 0.247], ["N", 0.8333, 0.5, 0.247], ["N", 0.0, 0.8333, 0.247], ["N", 1.0, 0.3333, 0.247], ["H", 0.3333, 1.0, 0.2699], ["H", 0.1667, 0.1667, 0.2699], ["H", 0.3333, 0.5, 0.2699], ["H", 0.5, 0.8333, 0.2699], ["H", 0.6667, 0.6667, 0.2699], ["H", 0.6667, 0.1667, 0.2699], ["H", 0.8333, 0.5, 0.2699], ["H", 0.0, 0.8333, 0.2699], ["H", 1.0, 0.3333, 0.2699], ["O", 0.0904, 0.9676, 0.7886], ["Zr", 0.5771, 0.1749, 0.7035], ["O", 0.2907, 0.6422, 0.961], ["O", 0.6094, 0.0714, 0.9034], ["O", 0.8366, 0.4723, 0.7832], ["O", 0.7433, 0.2702, 0.8551], ["O", 0.6124, 0.662, 0.802], ["O", 0.9038, 0.6532, 0.72], ["O", 0.627, 0.2354, 0.8091], ["O", 0.1654, 0.7469, 0.8165], ["O", 0.7671, 0.0516, 0.8564], ["O", 0.0397, 0.6068, 0.9075], ["O", 0.3638, 0.9366, 0.7168], ["Ti", 0.205, 0.046, 0.8857], ["O", 0.1727, 0.0958, 0.8493], ["Zr", 0.9961, 0.1504, 0.9328], ["O", 0.3835, 0.0765, 0.9001], ["O", 0.1277, 0.2765, 0.6661], ["Ti", 0.4247, 0.3729, 0.7373], ["O", 0.6183, 0.561, 0.7254], ["O", 0.1655, 0.3, 0.9585], ["Zr", 0.3517, 0.3621, 0.9341], ["O", 0.511, 0.1211, 0.7544], ["O", 0.5253, 0.0585, 0.9602], ["Ti", 0.1575, 0.1589, 0.6871], ["Ti", 0.0702, 0.2437, 0.7407], ["Ti", 0.8401, 0.5002, 0.6899], ["O", 0.7497, 0.7761, 0.8528], ["O", 0.1238, 0.8018, 0.6737], ["O", 0.8202, 0.6049, 0.9006], ["O", 0.2212, 0.6377, 0.7238], ["Ti", 0.7668, 0.6835, 0.8197], ["Ti", 0.3434, 0.9027, 0.8182], ["O", 0.4676, 0.2741, 0.7133], ["Ti", 0.5619, 0.9633, 0.7563], ["O", 0.0554, 0.865, 0.8946], ["O", 0.2659, 0.8943, 0.8606], ["Zr", 0.2738, 0.9895, 0.7512], ["O", 0.8216, 0.8381, 0.7108], ["Ti", 0.9857, 0.844, 0.6991], ["O", 0.24, 0.3021, 0.7199], ["Zr", 0.4253, 0.5094, 0.8125], ["O", 0.7586, 0.3949, 0.7257], ["Ti", 0.1591, 0.5166, 0.8244], ["O", 0.8604, 0.1572, 0.9595], ["O", 0.1316, 0.7891, 0.759], ["O", 0.5088, 0.9889, 0.8412], ["Ti", 0.4332, 0.9419, 0.8851], ["O", 0.9683, 0.9631, 0.9569], ["Zr", 0.8837, 0.8042, 0.9231], ["O", 0.1994, 0.3787, 0.8252], ["Ti", 0.3701, 0.6355, 0.883], ["O", 0.8079, 0.6495, 0.6692], ["O", 0.4664, 0.5615, 0.8588], ["Ti", 0.6629, 0.6699, 0.6901], ["O", 0.8487, 0.6608, 0.9569], ["O", 0.5169, 0.7902, 0.7444], ["O", 0.5147, 0.378, 0.9058], ["O", 0.6748, 0.722, 0.9078], ["Ti", 0.4937, 0.2379, 0.7871], ["O", 0.4032, 0.3127, 0.8142], ["O", 0.5278, 0.8218, 0.8788], ["O", 0.3843, 0.867, 0.778], ["Zr", 0.0751, 0.7077, 0.8655], ["Ti", 0.7176, 0.8825, 0.8782], ["O", 0.3199, 0.2, 0.7632], ["Ti", 0.7873, 0.0031, 0.697], ["O", 0.8717, 0.2769, 0.807], ["O", 0.9667, 0.3284, 0.7377], ["O", 0.5197, 0.5443, 0.6687], ["O", 0.578, 0.4086, 0.7676], ["Ti", 0.7593, 0.5433, 0.7493], ["O", 0.3239, 0.5074, 0.91], ["Zr", 0.5487, 0.2012, 0.9326], ["O", 0.6868, 0.346, 0.6707], ["Ti", 0.7978, 0.407, 0.8264], ["O", 0.4805, 0.5027, 0.961], ["O", 0.675, 0.0539, 0.7207], ["O", 0.7616, 0.337, 0.9116], ["O", 0.3423, 0.7331, 0.6672], ["Zr", 0.6286, 0.5486, 0.8827], ["Ti", 0.1833, 0.6857, 0.939], ["O", 0.9763, 0.5107, 0.84], ["O", 0.0675, 0.2011, 0.7789], ["O", 0.2947, 0.1564, 0.6677], ["Ti", 0.9346, 0.3827, 0.7733], ["O", 0.815, 0.1222, 0.6684], ["Ti", 0.859, 0.5062, 0.9334], ["O", 0.3682, 0.4934, 0.7653], ["O", 0.3415, 0.6417, 0.8101], ["O", 0.2161, 0.6118, 0.862], ["O", 0.9574, 0.2506, 0.8996], ["O", 0.9676, 0.1038, 0.7153], ["Zr", 0.1938, 0.1661, 0.8075], ["O", 0.0006, 0.5213, 0.9592], ["O", 0.6723, 0.0129, 0.7895], ["O", 0.5146, 0.0639, 0.668], ["Ti", 0.2565, 0.7691, 0.6958], ["O", 0.67, 0.8349, 0.6709], ["O", 0.13, 0.984, 0.7192], ["Zr", 0.3254, 0.6548, 0.7613], ["O", 0.0048, 0.9782, 0.6684], ["O", 0.1116, 0.5135, 0.7826], ["Ti", 0.6973, 0.108, 0.8245], ["O", 0.1838, 0.1637, 0.9102], ["O", 0.3229, 0.7817, 0.9073], ["Ti", 0.7864, 0.2089, 0.8897], ["O", 0.695, 0.3728, 0.96], ["O", 0.8461, 0.6992, 0.7793], ["O", 0.8662, 0.9718, 0.905], ["O", 0.3853, 0.2103, 0.9572], ["O", 0.171, 0.8189, 0.9586], ["O", 0.339, 0.0511, 0.8028], ["Ti", 0.0371, 0.7873, 0.7922], ["O", 0.9792, 0.5027, 0.6704], ["O", 0.7015, 0.5077, 0.8388], ["O", 0.9553, 0.7468, 0.8337]]}, "definitions": "The barrier for holes is the channel's valence edge less the insulator's, and that for electrons is the insulator's conduction edge less the channel's. By our own rule, the glass's valence edge passes over one filled level for every 20 anions, which in oxides usually puts it 0.2 to 0.7 eV under the highest, and with nitrogen can put it further. Its conduction edge passes over up to as many empty levels that are spread over fewer than ten atoms.", "run_times": ["r²SCAN and HSE06 on the channel's crystal (4 atoms): 11 s on 16 vCPUs (Intel Xeon).", "melt, quench and vibrations of the glass with PET-MAD, 6 runs (102 atoms): 931 to 2,815 s each on 4 vCPUs (AMD EPYC, Intel Xeon).", "r²SCAN relaxation of the glass in the DFT code, 6 runs (102 atoms): 165 to 732 s each on 16 vCPUs (AMD EPYC, Intel Xeon).", "levels of the glass in the DFT code, once with HSE06 and twice with dielectric-dependent PBE0, 6 runs (102 atoms): 257 to 531 s each on 16 vCPUs (AMD EPYC, Intel Xeon).", "melt and quench of the insulator on the channel with PET-MAD, 10 runs (285 atoms): 976 to 1,726 s each on 16 vCPUs (AMD EPYC, Intel Xeon).", "r²SCAN relaxation of the stack in the DFT code, 10 runs (375 atoms): 345 to 921 s each on 16 vCPUs (AMD EPYC, Intel Xeon)."]}